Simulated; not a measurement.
{"formula": "YInO3", "space_group": "P6_3cm", "property": "the electronic and static permittivities, Born charges and optical vibrations at Γ", "method": {"name": "the dielectric response, starting from the crystal as relaxed in PBEsol", "program": "our DFT code", "run_in": "PBEsol", "as_run": ["Our DFT code calculated the response to a field and the vibrations at Γ by perturbation theory in PBEsol, for the relaxed crystal."], "by_quantity": ["birefringence: PBEsol, of the electrons alone, at long wavelengths; in size", "refractive index: PBEsol, of the electrons alone, at long wavelengths"], "in_general": "Perturbation theory gives the electronic permittivity and, except in most magnets, the Born charges. Where it can't take the ground state's functional, another stands in. Harmonic vibrations give the ions' part. Against measurements, r²SCAN's electronic permittivity was typically 5% off (HSE06's 2%), at worst 31% high or 66% low, and the top frequency 3%. Across 120 crystals, r²SCAN's static permittivity was typically 4% off below 20, and 21% above. Our DFT code gives the electrons' response and force constants. A repeat uses VASP. Our own scripts take slopes where runs give only forces or Berry phases, impose symmetry and sum rules, find the modes, and apply Gonze and Lee's formulas."}, "notes": ["Our DFT code calculated the response to a field and the vibrations at Γ by perturbation theory in PBEsol, for the relaxed crystal."], "structure": {"cell": {"a": 6.27, "c": 12.221}, "sites": [["Y", "2a", 0, 0, 0], ["Y", "4b", "1/3", "2/3", 0.0359], ["In", "6c", 0.3335, 0, 0.2703], ["O", "2a", 0, 0, 0.3036], ["O", "4b", "1/3", "2/3", 0.2401], ["O", "6c", 0.3056, 0, 0.0983], ["O", "6c", 0.3627, 0, 0.4403]], "relaxed_in": "PBEsol", "starting_structure": "a measured one from the Crystallography Open Database"}, "values": {"electronic_permittivity": 4.49, "static_permittivity": 13.3, "refractive_index": 2.12, "birefringence": 0.038, "lowest_optical_vibration_at_Γ_in_cm⁻¹": 73, "highest_vibration_at_Γ_without_the_longitudinal_shift_in_cm⁻¹": 623, "highest_vibration_at_Γ_with_the_longitudinal_shift_in_cm⁻¹": 631}, "notes_on_the_results": {"notes": ["Electronic permittivity ε∞, with the ions held: 4.44 in the plane of a and b and 4.60 along c, with a mean of 4.49. Well below the gap and above the vibrations, the mean gives a refractive index of 2.120, and the birefringence is 0.038, with the higher index for a field along c.", "Born charges in e, as means over directions, with their range over an element's sites: Y +3.76 to +3.77, In +3.07, O −2.36 to −2.15.", "Static permittivity, with the ions free and the cell held: 13.5 in the plane of a and b and 12.8 along c, with a mean of 13.3. Of the 8.81 that the ions add to the mean, 5.04 comes from the vibration at 280 cm⁻¹ (kinetic energy 81% O and 16% Y) and 0.88 from that at 321 cm⁻¹ (63% O and 33% In). The lowest vibration that adds 0.1 or more is at 158 cm⁻¹ (96% Y), and adds 0.13. The polar vibrations' mean frequency, weighted by what each adds and taken over inverse squares, is 284 cm⁻¹.", "Optical vibrations at Γ, without the longitudinal shift, run from 73 to 623 cm⁻¹, and number 87. The lowest one's kinetic energy is 62% In, 26% Y and 12% O, and the highest one's 90% O. With the field that a long polar wave brings, the highest frequency in any direction is 631 cm⁻¹."]}, "run_times": {"this_calculation": ["Our DFT code, PBEsol DFPT Γ-point phonons, permittivity and Born charges with their ground state (30 atoms, 75 k-points, further k-points of its own for the field's response): 87 s on 16 vCPUs (AMD EPYC)."]}}